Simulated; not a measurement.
{"material": "amorphous SiO₂/largely crystalline HfO₂ with an oxide layer of Rb", "family": "dipole layers between amorphous silica and largely crystalline hafnia", "design": {"dopant": "Rb", "codopant": null, "share": 50}, "added_cations_1e14_per_cm2": {"Rb": 7.26}, "method": "Learned potentials made this structure. NEP89 quenched the two films, and PET-MAD relaxed them, and then, with every mass set to 25 u, melted the middle of the stack at 5000 K, held it at 3200 K for 4.5 ps, cooled it to 1400 K in 9 ps and then to 100 K, and relaxed it. r²SCAN at 500 eV (PAW, Γ point, dipole correction) then relaxed it for up to 12 steps, towards 0.12 eV/Å. Atoms tagged 0 stayed where the potentials put them, and those tagged 2 moved as one body. The undoped stacks' and crystalline oxides' values were calculated beforehand in the DFT code, with the same PAW files. A threshold shift is the vacuum step of a blank, which is the same stack with a layer of HfO₂, less this stack's.", "check_against_measurements": "This method missed its check: for six elements, differences between mean shifts were 0.32 V off, where 0.25 was allowed and predicting no change gives 0.44. That supports a large change's direction, and not its size. The other quantities are unchecked. No measured shift was compared for Rb.", "limits": "There is no silicon channel, gate metal or fixed charge, and the layer was put at the interface by hand. The potentials have no explicit long-range electrostatics. PET-MAD's energies favour large dipoles more than r²SCAN's do, so it probably exaggerates differences between layers. The slab's free faces can set its gap. The melt's height is fixed by an assumed volume for each oxide, which the added thickness mostly repeats.", "note": "This is one small glass. Its step scatters from glass to glass by 0.6 to 1.2 V, depending on the layer, so only the mean of many is a prediction. A state's shares are as the DFT code divides it among the atoms, and another division would give other shares.", "zero_of_the_shifts": "The blank only adds HfO₂ to HfO₂, which should shift nothing, yet its vacuum step lies 0.26 ± 0.05 V from that of the stack with no layer, for an unknown cause. So the zero of these shifts is unsure by about that much, and those from the blank were mostly more negative than the measured ones.", "threshold_shift_of_all_cells_V": {"mean": -2.166, "standard_error": 0.126, "cells": 112, "mean_from_the_stack_with_no_layer": -1.906}, "left_out_of_the_mean_because": "the gap was under 0.2 eV", "r2SCAN": {"vacuum_step_hafnia_less_silica_eV": 4.071, "slab_gap_eV": 0.053, "highest_filled_state_shares": {"O": 0.93, "Si": 0.0, "Hf": 0.04, "Rb": 0.02}, "lowest_empty_state_shares": {"O": 0.66, "Si": 0.33, "Hf": 0.0, "Rb": 0.01}, "threshold_shift_V": -5.659, "largest_force_left_eV_per_angstrom": 0.522, "dopants": {"Rb": {"effective_coordination_number": 4.16, "oxygen_bond_angstrom": 2.761, "share_of_its_oxygens_on_Si": 0.46, "share_of_its_oxygens_on_Hf": 0.54}}, "Si_O_Si_bridges": 47, "oxygens_on_one_Si": 2, "O_O_bonds": 0}, "structure_from_the_learned_potentials": {"cell_angstrom": [10.5, 10.5, 30.0], "elements": "O Si O O Si O O O O O O O Si Si O O Si Si O O Si O O O O O O Si Si O Si Si O Si Si Si O Si O O O Si Si O O O O O Si Si O O Si Si O O O O O O Si O O O O Si O O O O Si O O O O Hf O O Hf O O O O O O O Hf O O O O O O Hf O O O O Hf O O O Hf Hf O O Hf Hf O O O O O O O O Hf O Hf O Hf Hf O Hf O Hf O Hf O Hf Hf O Hf O O Hf O Hf Hf O O Hf O Hf O Rb O Rb Rb Rb Rb O Rb O Rb Rb", "tags": "111010100010011100000100100111111011000101011111000100100001010010110010122222112211112221212122112212111122211111121222122221212111212122211211111111111111", "positions_angstrom": [[1.43, 3.998, 12.079], [2.122, 8.104, 12.197], [10.359, 1.895, 11.209], [10.174, 3.996, 5.459], [6.403, 1.593, 13.192], [6.128, 1.006, 5.937], [5.728, 2.945, 12.514], [4.032, 7.667, 8.56], [0.287, 7.834, 7.775], [8.171, 8.088, 8.125], [6.477, 1.439, 14.73], [9.475, 1.37, 5.85], [5.433, 10.312, 6.831], [3.904, 3.199, 9.541], [9.9, 8.38, 10.087], [9.097, 10.126, 11.794], [9.619, 8.668, 8.525], [2.504, 10.096, 7.093], [2.319, 4.42, 5.838], [2.261, 8.677, 6.291], [0.765, 8.012, 6.231], [6.87, 7.05, 10.16], [1.303, 0.606, 6.72], [10.314, 9.224, 5.62], [8.454, 7.538, 12.161], [5.412, 8.695, 6.514], [7.575, 3.194, 5.761], [2.297, 4.975, 13.13], [4.866, 9.399, 12.109], [4.926, 1.907, 9.726], [6.903, 7.047, 11.768], [8.871, 1.172, 11.379], [10.413, 4.12, 9.979], [4.936, 7.294, 7.256], [5.185, 4.375, 12.053], [0.915, 3.121, 10.818], [6.409, 2.52, 8.063], [6.594, 1.3, 9.125], [6.242, 6.45, 7.703], [2.324, 2.778, 10.01], [8.523, 5.543, 8.683], [9.615, 8.611, 11.664], [10.264, 0.127, 6.504], [7.906, 1.214, 10.021], [3.917, 4.738, 12.983], [3.384, 8.993, 12.825], [6.355, 5.558, 12.219], [5.865, 8.132, 12.401], [9.132, 2.937, 6.168], [0.816, 5.0, 6.091], [6.099, 10.469, 8.314], [2.358, 8.232, 10.599], [6.217, 2.586, 6.438], [9.75, 4.507, 8.557], [2.183, 6.55, 12.583], [9.269, 3.171, 7.772], [0.504, 5.069, 7.689], [4.152, 6.164, 6.38], [0.719, 6.55, 5.527], [4.599, 9.452, 10.498], [3.755, 4.588, 6.61], [4.548, 4.352, 10.534], [2.544, 9.824, 8.685], [3.454, 4.271, 8.174], [0.554, 8.528, 12.468], [7.463, 6.754, 8.696], [7.966, 1.772, 12.552], [5.563, 0.284, 12.513], [3.888, 0.28, 6.69], [4.923, 3.544, 6.112], [3.45, 8.83, 9.56], [9.679, 10.195, 7.967], [1.455, 0.693, 20.291], [2.724, 2.526, 22.521], [10.499, 2.517, 22.716], [4.129, 7.767, 23.011], [2.757, 0.768, 24.472], [8.008, 0.769, 24.472], [10.386, 4.247, 18.831], [4.22, 9.594, 19.054], [10.492, 6.014, 22.72], [8.002, 4.268, 24.486], [1.796, 4.792, 14.578], [6.291, 5.673, 19.308], [1.202, 2.647, 18.702], [3.761, 6.024, 18.774], [9.375, 4.264, 23.011], [2.752, 4.266, 24.481], [0.318, 0.762, 24.53], [10.186, 4.275, 16.946], [2.716, 6.011, 22.524], [5.455, 7.952, 17.136], [7.966, 6.012, 22.526], [7.886, 6.214, 20.344], [7.975, 2.528, 22.525], [10.499, 9.512, 22.712], [9.203, 0.746, 20.894], [3.898, 7.7, 20.843], [1.466, 2.516, 24.103], [8.005, 7.765, 24.476], [1.422, 9.198, 18.658], [5.564, 7.772, 24.541], [5.128, 7.601, 18.981], [0.153, 0.739, 18.6], [1.305, 4.271, 20.593], [8.827, 4.287, 20.708], [4.128, 4.268, 23.01], [6.717, 2.52, 24.108], [5.245, 9.516, 22.719], [5.016, 4.107, 16.976], [9.191, 2.333, 18.806], [3.866, 4.255, 20.818], [9.17, 7.838, 20.912], [6.745, 7.993, 20.178], [6.374, 2.782, 19.321], [0.314, 7.765, 24.536], [4.928, 4.227, 18.854], [5.568, 0.768, 24.533], [9.38, 7.763, 23.008], [5.561, 4.268, 24.54], [7.879, 9.695, 20.29], [4.134, 0.77, 23.007], [2.753, 7.765, 24.478], [6.712, 6.017, 24.111], [5.25, 2.521, 22.718], [8.002, 2.365, 20.422], [5.242, 6.02, 22.725], [2.621, 9.472, 20.352], [2.723, 9.515, 22.523], [2.474, 5.966, 20.386], [0.046, 7.809, 19.344], [9.112, 6.281, 18.818], [1.465, 9.512, 24.103], [1.385, 7.757, 20.808], [7.975, 9.515, 22.524], [2.425, 2.523, 20.357], [0.311, 4.264, 24.537], [9.385, 0.764, 23.006], [6.715, 9.517, 24.105], [3.861, 0.771, 20.971], [0.458, 0.708, 16.733], [1.461, 6.012, 24.107], [6.819, 10.414, 18.672], [5.292, 0.901, 19.513], [3.863, 2.338, 18.887], [2.621, 2.895, 16.454], [1.09, 6.094, 18.806], [7.487, 3.119, 16.703], [3.539, 9.862, 16.478], [4.704, 6.13, 15.446], [2.034, 5.901, 9.672], [9.353, 9.495, 18.832], [0.497, 6.572, 16.11], [6.634, 0.786, 20.992], [7.764, 9.467, 16.473], [10.25, 2.536, 14.875]]}, "structure_after_r2SCAN": {"cell_angstrom": [10.5, 10.5, 30.0], "elements": "O Si O O Si O O O O O O O Si Si O O Si Si O O Si O O O O O O Si Si O Si Si O Si Si Si O Si O O O Si Si O O O O O Si Si O O Si Si O O O O O O Si O O O O Si O O O O Si O O O O Hf O O Hf O O O O O O O Hf O O O O O O Hf O O O O Hf O O O Hf Hf O O Hf Hf O O O O O O O O Hf O Hf O Hf Hf O Hf O Hf O Hf O Hf Hf O Hf O O Hf O Hf Hf O O Hf O Hf O Rb O Rb Rb Rb Rb O Rb O Rb Rb", "tags": "111010100010011100000100100111111011000101011111000100100001010010110010122222112211112221212122112212111122211111121222122221212111212122211211111111111111", "positions_angstrom": [[1.403, 4.029, 12.109], [2.118, 8.096, 12.193], [10.317, 1.915, 11.191], [10.174, 3.996, 5.459], [6.351, 1.68, 13.219], [6.128, 1.006, 5.937], [5.736, 3.003, 12.437], [4.032, 7.667, 8.56], [0.287, 7.834, 7.775], [8.171, 8.088, 8.125], [6.389, 1.651, 14.757], [9.475, 1.37, 5.85], [5.433, 10.312, 6.831], [3.868, 3.212, 9.592], [9.88, 8.371, 10.08], [9.1, 10.123, 11.765], [9.619, 8.668, 8.525], [2.504, 10.096, 7.093], [2.319, 4.42, 5.838], [2.261, 8.677, 6.291], [0.765, 8.012, 6.231], [6.868, 7.049, 10.152], [1.303, 0.606, 6.72], [10.314, 9.224, 5.62], [8.43, 7.543, 12.154], [5.412, 8.695, 6.514], [7.575, 3.194, 5.761], [2.222, 5.016, 13.223], [4.835, 9.469, 12.126], [4.899, 1.923, 9.698], [6.867, 7.086, 11.776], [8.848, 1.176, 11.419], [10.402, 4.137, 9.978], [4.936, 7.294, 7.256], [5.1, 4.427, 12.116], [0.885, 3.143, 10.875], [6.409, 2.52, 8.063], [6.594, 1.3, 9.125], [6.242, 6.45, 7.703], [2.286, 2.796, 10.025], [8.523, 5.543, 8.683], [9.601, 8.602, 11.673], [10.264, 0.127, 6.504], [7.882, 1.213, 10.033], [3.842, 4.699, 13.084], [3.351, 9.03, 12.784], [6.258, 5.631, 12.219], [5.874, 8.229, 12.358], [9.132, 2.937, 6.168], [0.816, 5.0, 6.091], [6.099, 10.469, 8.314], [2.336, 8.229, 10.578], [6.217, 2.586, 6.438], [9.75, 4.507, 8.557], [2.223, 6.537, 12.501], [9.269, 3.171, 7.772], [0.504, 5.069, 7.689], [4.152, 6.164, 6.38], [0.719, 6.55, 5.527], [4.578, 9.492, 10.494], [3.755, 4.588, 6.61], [4.46, 4.38, 10.579], [2.544, 9.824, 8.685], [3.454, 4.271, 8.174], [0.542, 8.507, 12.446], [7.463, 6.754, 8.696], [7.926, 1.754, 12.572], [5.508, 0.363, 12.526], [3.888, 0.28, 6.69], [4.923, 3.544, 6.112], [3.441, 8.831, 9.581], [9.679, 10.195, 7.967], [0.204, 1.161, 20.959], [1.475, 3.016, 23.181], [9.25, 3.007, 23.375], [2.88, 8.257, 23.671], [1.508, 1.258, 25.132], [6.759, 1.259, 25.132], [9.149, 4.748, 19.484], [2.984, 10.071, 19.733], [9.243, 6.504, 23.38], [6.753, 4.758, 25.146], [1.622, 4.974, 14.638], [5.008, 6.161, 19.98], [-0.055, 3.117, 19.392], [2.479, 6.446, 19.377], [8.126, 4.754, 23.671], [1.503, 4.756, 25.141], [-0.931, 1.252, 25.19], [9.172, 4.804, 17.54], [1.467, 6.501, 23.184], [4.068, 8.4, 17.754], [6.717, 6.502, 23.185], [6.62, 6.701, 21.008], [6.726, 3.018, 23.185], [9.25, 10.002, 23.372], [7.974, 1.254, 21.506], [2.656, 8.153, 21.461], [0.217, 3.006, 24.763], [6.756, 8.255, 25.136], [0.19, 9.646, 19.344], [4.315, 8.262, 25.201], [3.828, 8.042, 19.634], [-1.119, 1.242, 19.357], [0.029, 4.758, 21.23], [7.573, 4.781, 21.351], [2.879, 4.758, 23.67], [5.468, 3.01, 24.768], [3.996, 10.006, 23.379], [3.855, 4.417, 17.616], [7.93, 2.875, 19.435], [2.607, 4.73, 21.448], [7.893, 8.327, 21.564], [5.514, 8.504, 20.702], [5.115, 3.288, 20.027], [-0.935, 8.255, 25.196], [3.678, 4.688, 19.505], [4.319, 1.258, 25.193], [8.131, 8.253, 23.668], [4.312, 4.758, 25.2], [6.63, 10.191, 20.956], [2.885, 1.26, 23.667], [1.504, 8.255, 25.138], [5.463, 6.507, 24.771], [4.0, 3.011, 23.378], [6.753, 2.868, 21.093], [3.993, 6.51, 23.384], [1.384, 9.949, 21.043], [1.474, 10.005, 23.182], [1.227, 6.438, 21.061], [-1.211, 8.285, 20.039], [7.861, 6.746, 19.485], [0.216, 10.002, 24.763], [0.131, 8.239, 21.494], [6.726, 10.005, 23.184], [1.188, 3.005, 21.037], [-0.938, 4.754, 25.197], [8.136, 1.254, 23.666], [5.466, 10.007, 24.765], [2.602, 1.266, 21.622], [-0.712, 1.152, 17.477], [0.212, 6.502, 24.767], [5.611, 11.005, 19.266], [4.045, 1.386, 20.173], [2.606, 2.81, 19.535], [1.338, 3.348, 17.152], [-0.149, 6.597, 19.489], [6.108, 2.982, 17.413], [1.81, 10.203, 17.34], [4.13, 6.387, 15.915], [2.044, 5.871, 9.745], [8.111, 9.974, 19.5], [0.416, 6.76, 16.912], [5.39, 1.252, 21.639], [6.528, 9.548, 17.281], [8.918, 2.824, 15.68]]}, "run_times": ["melt and quench of 2 cells with the learned potential PET-MAD, 64 runs (156 atoms): 2,021 to 5,232 s each on 4 vCPUs (AMD EPYC, Intel Xeon).", "r²SCAN relaxation, 121 runs (156 atoms): 140 to 1,164 s each on 16 vCPUs (AMD EPYC, Intel Xeon).", "HSE06 single point, 4 runs (156 atoms): 389 to 1,005 s each on 16 vCPUs (AMD EPYC, Intel Xeon)."]}